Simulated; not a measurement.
{"formula": "BiInTe2", "space_group": "R3m", "property": "point defect", "of": {"defect": "Te on In's site"}, "method": {"name": "r²SCAN+rVV10 supercell at one k-point, searched from several starting structures in PBEsol, corrected for its size, and set against HSE06's band edges", "program": "VASP 6.6.1, with our DFT code for the band edges and the permittivity, and pydefect 0.10.1 for the correction", "known_error": "This sort of defect wasn't checked systematically, but donors' levels deeper than 0.1 eV were 0.4 eV from measured ones on average, and anion vacancies' 0.6 eV; formation energies were 0.5 eV off for Schottky and Frenkel pairs, nearly all in halides, and a like calculation of neutral oxygen vacancies was 0.8 eV off; those tests had no host whose gap r²SCAN closes."}, "notes": ["Charges from +3 to +1 were calculated, in a supercell of 48 atoms whose images lie 12.3 Å apart. There, at one mean-value k-point, away from Γ, VASP relaxed ten defect structures with PBEsol, and then, with r²SCAN+rVV10, the best at each charge that the defect held. A relaxation stops, often at its first step in the second functional, once it is predicted to gain under 4 meV more in the first or 8 meV in the second, and that gain is counted. One that runs out of steps may have up to 50 meV left. The size correction (after Kumagai and Oba) uses a static permittivity of 74 to 154 by axis, from our DFT code's perturbation theory with r²SCAN. That functional gives this crystal next to no gap, so the permittivity is a rough one, from a coarse k-mesh that avoids the points of high symmetry."], "caution": "Some of these results are doubtful; see the notes after them.", "values": {"host_band_gap_eV": 0.15, "stable_charges": [1, 0], "further_charges_may_be_stable": true, "transition_levels": [{"charges": "+1/0", "above_valence_band_eV": 0.15, "below_conduction_band_eV": 0.0, "kind": "shallow donor"}], "formation_energy_with_fermi_level_at_valence_band_top_eV": {"+1": 0.8, "0": 0.94}, "formation_energy_with_fermi_level_in_mid_gap_eV": 0.87, "growth_for_these_energies": {"favours_the_defect": "most", "chemical_potentials_from_elements_at_0_K_eV": {"Te": -0.42, "In": -0.46}, "in_equilibrium_with": ["the phases into which the crystal would decompose, in its place", "solid Bi₂Te₃ from the Materials Project", "solid InTe (structure by analogy)", "solid BiInTe from OQMD"]}}, "structure": {"cell": {"a": 4.412, "c": 24.324}, "sites": [["Bi", "3a", 0, 0, 0], ["In", "3a", 0, 0, 0.1724], ["Te", "3a", 0, 0, 0.4075], ["Te", "3a", 0, 0, 0.5879]], "relaxed_in": "r²SCAN+rVV10", "starting_structure": "a calculated one from the Alexandria database"}, "ground_state": {"method": "r²SCAN+rVV10", "program": "our DFT code", "energy_above_hull_meV_per_atom": 90, "magnetic_order": "none"}, "notes_on_the_results": {"notes": ["The perfect crystal gains by a distortion that a defect or a carrier set off in another calculation, so it is probably unstable at 0 K, and these numbers are for the undistorted form.", "Aligned by the mean electrostatic potential, HSE06's valence-band top lies 0.08 eV below r²SCAN+rVV10's, and its conduction-band bottom 0.10 eV above r²SCAN+rVV10's, whose bands overlap by 0.03 eV with the supercell's settings. Since its bands meet or nearly do, r²SCAN+rVV10's edges needn't be the same states as HSE06's, so whatever rests on them is rough. Spin–orbit coupling is left out, and may narrow that gap by up to about 1 eV. Unless it is said below, a deep level stays put while those edges move, so its depth changes by that edge's shift.", "The level (+1/0) is shallow: no supercell had that charge, and a hydrogen-like model with a calculated band mass of 0.22 free-electron masses binds it by under 0.01 eV.", "At a charge of +1, it has 4 Te at 2.96 to 3.13 Å and 2 In at 3.58 Å, where In had 6 Te at 3.24 to 3.49 Å (of which 2 Te are now 4.21 to 4.28 Å away), and lies 1.0 Å off the site.", "These energies put the crystal 90 meV per atom above its competing phases of other formulas, so it is taken as level with them, which narrows the chemical potentials' range or fixes them.", "No run was made at a charge of 0, so a deeper state there isn't ruled out. No run was made at a negative charge, since the search stops where PBEsol shows no level of the defect's own for more electrons, so such a state isn't ruled out.", "No growth is in equilibrium with so unstable a crystal. Its own atoms' chemical potentials are on average 0.09 eV higher than those that are used, and one element's may be many times that, which would shift the formation energies, but not the levels.", "With so narrow a gap in r²SCAN the bands are far from parabolic, so the band mass is rough, and so is a shallow level's depth. Only the nearest neighbours are listed, so longer bonds may be left out.", "The remaining notes are on the crystal's structure and ground state.", "Another structure of this formula, one built by analogy with a form of TlBiTe₂, in space group R-3m, lies 45 meV per atom below the crystal.", "The ground state's bands, in r²SCAN+rVV10, touch or overlap only slightly, and that functional can close a real gap."]}, "run_times": {"this_property": ["Our DFT code, r²SCAN single point, 2 runs (4 atoms): 5 s (75 k-points) and 28 s (1,728 k-points) on 4 vCPUs (AMD EPYC).", "Our DFT code, r²SCAN single point with band energies, 3 runs (4 atoms): from 10 s (392 k-points, bands at 11 k-points) to 20 s (392 k-points, bands at 181 k-points) on 4 vCPUs, summing to 42 s.", "Our DFT code, r²SCAN single point with band energies (4 atoms, 392 k-points, bands at 612 k-points): 17 s on 16 vCPUs (AMD EPYC).", "Our DFT code, HSE06 single point with band energies, 3 runs (4 atoms, 108 k-points): from 23 s (bands at 3 k-points) to 55 s (bands at 6 k-points) on 16 vCPUs (Intel Xeon), summing to 1.9 min.", "Our DFT code, r²SCAN DFPT permittivity and Born charges with their ground state (4 atoms, 64 k-points): 2.5 min on 4 vCPUs (Intel Xeon).", "Our DFT code, r²SCAN DFPT Γ-point phonons with their ground state (4 atoms, 64 k-points): 5.5 min on 4 vCPUs (Intel Xeon).", "pydefect, finite-size charge corrections, 11 runs: 2 to 4 s each on 4 vCPUs, summing to 29 s.", "Its runs, timed or not, include those on the perfect crystal, and any on an element, but not those behind its hull of competing phases."]}}